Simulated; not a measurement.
{"fragment": "SiHBr3", "formula": "SiHBr3", "face": "ScSi(010)", "about": "Part of a network of reactions for the thermal atomic layer deposition of ScSi on itself. The slab was cut from the crystal at rev-vdW-DF2's lattice (a = 3.975, b = 9.870, c = 3.658 Å), and is 7.6 Å thick, with its lowest 50% of atoms held and Sc and Si outermost. In rev-vdW-DF2 it had the lowest surface energy of 26 endings of 9 low-index faces that aren't polar, each in its smallest cell, at chemical potentials midway between those of the film's equilibria with its two neighbouring solids. In rev-vdW-DF2's tests of this slab with Cl, CO and an adatom, a finer k-mesh than the energies' moved an energy of adsorption by up to 0.01 eV (0.6%), a wider cell (where the site was the same) by 0.007 eV (0.3%), and more held layers by 0.02 eV (1.1%), where the percentages are of those energies' mean size. Its low work function can bring the program's warning of density in the vacuum, but 7.5 Å more vacuum moved the energies of HN(CH₃)₂, CH₃ and Br by at most 0.001 eV (0.1% of their binding).", "method": "Plane-wave PAW DFT. rev-vdW-DF2 made the structures and vibrations, from starts that learned potentials proposed, and r²SCAN+rVV10, optB88-vdW and RPBE are single points on those structures. optB88-vdW is close kin to rev-vdW-DF2, so their agreement shows little, and RPBE has no dispersion, so it binds large fragments too weakly. A star marks what is adsorbed. Each fragment is alone in its cell on a clean face, where a film that grows is crowded and rough. Energies are electronic, with no zero-point energy unless they say so. The slab is Sc32Si32, with its lowest 32 atoms held, in a cell of 1.16 nm² by 27.5 Å, with a dipole correction. Its k-mesh is 2×2 shifted for structures and 3×3 for energies, which are extrapolated from a Gaussian smearing of 0.2 eV. Each energy had a search for lower electronic states. rev-vdW-DF2's also tested for a magnet, and the other methods have spin only where it found one. Free molecules and solids were relaxed in rev-vdW-DF2 too, in cells and meshes of their own, and each method has one cutoff for them and the slab. Atoms count as bonded within 1.22 times the sum of their covalent radii plus 0.1 Å, and hollows of different stacking aren't told apart. Wavenumbers are with the slab held still, so by the reduced mass the stretch of a bond to one of its atoms is too low, by up to about half where that atom is much the lighter.", "search": "The learned potential PET-MAD relaxed 112 starts, which were made by bringing the free molecule down onto the face, so a form that lies behind a barrier isn't among them. It then tried 64 changes to the lowest. Another learned potential relaxed 144 more starts. DFT relaxed 5 of the proposed structures.", "known_errors": ["Against 9 binding energies of H, O and small molecules on Ru, Rh and Ir, derived from measurements, the mean absolute error was 0.33 eV (29% of the mean size) in rev-vdW-DF2, 0.49 (43%) in r²SCAN+rVV10, 0.33 (29%) in optB88-vdW and 0.29 (25%) in RPBE. In rev-vdW-DF2, all of them were too strong. RPBE's error is mostly that of NH₃ and two alkanes, which it binds too weakly or not at all. In rev-vdW-DF2, 7 differences between them of over 0.2 eV (0.61 on average) were 25% off, and 100% had the right sign. So rev-vdW-DF2 missed our pass mark (0.2 eV and 25%, with differences under 50% off and 85% right in sign). Trends between faces are barely tested. No measured case had a halogen, a precursor or a large ligand, or was on Mo or a compound.", "A random 75 early fragments were searched again, about three times as hard and from another seed. In rev-vdW-DF2 that found a state over 0.1 eV lower (3% of a mean formation energy) in 6 of them, by at most 0.8 eV. The larger ones among them had had about 50 to 65 starts on PET-MAD, where later ones have 112."], "first_starts_that_became_something_else_on_PET-MAD": {"SiH* + 3 Br*": 45, "SiHBr* + 2 Br*": 28, "SiHBr2* + Br*": 14, "3 Br* + H* + Si*": 2, "others": 1}, "outcome": "No minimum was found in which it stays whole. In rev-vdW-DF2 the lowest of its starts relaxed to SiHBr2* + Br*.", "run_times": ["a search for a fragment's poses with the learned potential PET-MAD (69 atoms): 747 s on 16 vCPUs (Intel Xeon).", "relaxations with a learned potential, and not DFT (69 atoms): 49 s on one shared H100.", "rev-vdW-DF2 relaxation of a slab, 6 runs (64 to 69 atoms): 66 to 613 s each on 16 vCPUs (AMD EPYC, Intel Xeon).", "rev-vdW-DF2 single point on a slab, with a search for lower electronic states, 2 runs (64 atoms): 44 to 457 s each on 16 vCPUs (Intel Xeon).", "r²SCAN+rVV10 single point on a slab, with a search for lower electronic states (64 atoms): 309 s on 16 vCPUs (Intel Xeon).", "optB88-vdW single point on a slab, with a search for lower electronic states (64 atoms): 57 s on 16 vCPUs (Intel Xeon).", "RPBE single point on a slab, with a search for lower electronic states (64 atoms): 38 s on 16 vCPUs (AMD EPYC)."]}